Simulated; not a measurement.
{"formula": "ZrO2", "space_group": "Fm-3m", "property": "large polarons", "method": {"name": "r²SCAN, by Fröhlich's model and Feynman's solution of it, from the band masses, the Born charges and the vibrations at Γ", "program": "dft", "known_error": "In our tests on six simple semiconductors and halides, the electrons' coupling lay within 20% of the value that follows from measurements in five (listed by Devreese, arXiv:cond-mat/0004497) and was half of it in CuCl (whose measured phonon we took from memory), and holes, edges of d or f bands and compounds of Pb, Bi or Po weren't tested."}, "notes": ["Masses are in electron masses, at the polar phonons' energy from each band edge, and α is the Fröhlich coupling. The model leaves out short-range forces, which can trap a carrier whatever its α.", "The remaining notes are on the crystal's structure and ground state.", "A real form can lie above another if it is made at high pressure or temperature. DFT can also misrank two forms, as r²SCAN puts rutile above anatase, and hcp Co above bcc.", "The gap in r²SCAN is typically 20 to 30% too narrow, by our tests."], "values": {"electron_frohlich_coupling": 2.1, "electron_polaron_binding_meV": 178, "electron_polaron_mass_m_e": 1.5, "hole_frohlich_coupling": 2.17, "hole_polaron_binding_meV": 184, "hole_polaron_mass_m_e": 1.4, "mean_longitudinal_polar_phonon_meV": 82}, "structure": {"cell": {"a": 5.089}, "sites": [["Zr", "4a", 0, 0, 0], ["O", "8c", 0.25, 0.25, 0.25]], "relaxed_in": "r²SCAN", "starting_structure": "a measured one from the Crystallography Open Database"}, "ground_state": {"method": "r²SCAN", "program": "dft", "energy_above_hull_meV_per_atom": 56, "magnetic_order": "none"}, "notes_on_the_results": {"notes": ["ε∞ is 5.32 and ε₀ is 39.8, and 1/ε∞ − 1/ε₀, as a mean over directions, is 0.163. The longitudinal polar modes that screen most lie at about 82 meV.", "Electrons, at Γ: the conductivity mass is 1.0, and α uses ⟨√m⟩² = 1.0, over 2 bands. Summed over the polar modes, α is 2.10, and with a mean phonon of 82 meV the length √(ħ/2mω) is 6.8 Å. The polaron is bound by 178 meV, and its mass is 1.5. The bands' mixing, which is left out, would make the polaron heavier. By direction and band, the masses run from about 0.58 to 2.0 or more, so one mass stands for them only roughly.", "Holes, at X: the conductivity mass is 0.72, and α uses ⟨√m⟩² = 1.1. Summed over the polar modes, α is 2.17, and with a mean phonon of 82 meV the length √(ħ/2mω) is 6.6 Å. The polaron is bound by 184 meV, and its mass is 1.4. With the band's anisotropy, the coupling is taken to add to the polaron's mass as α = 3.20 would in a round band. By direction and band, the masses run from about 0.28 to 3.4 or more, so one mass stands for them only roughly.", "The remaining notes are on the crystal's structure and ground state.", "The crystal lies 56 meV per atom above another structure of this formula, a measured one (COD 2300296) in space group P2_1/c."]}, "run_times": {"this_property": ["r²SCAN DFPT Γ-point phonons, permittivity and Born charges with their ground state (3 atoms, 7×7×7 k-mesh, further k-points of its own for the field's response): 3 s on 4 vCPUs (AMD EPYC 9R45).", "r²SCAN single point with band energies, 2 runs (3 atoms, 7×7×7 k-mesh): 5 s (bands at 49 k-points) and 5 s (bands at 56 k-points) on 4 vCPUs (AMD EPYC).", "Together these used 52 vCPU-seconds."]}}